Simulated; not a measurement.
{"molecule": "Nb(O)H(OiPr)2", "what": "How hydridodiisopropoxooxoniobium ionises, takes up an electron and breaks into ions, in the gas", "formula": "C6H15NbO3", "ligands": {"OiPr": "isopropoxo"}, "about": "Each species is calculated as one molecule in vacuum, in its lowest form found. Molecules are chosen to fill series, and some have never been made.", "method": {"program": "PySCF 2.15.1, with density fitting. Our own code converges most of its orbitals, by direct minimisation, moves the atoms, and does some of its sums in a faster order.", "structures": "Relaxed in ωB97X-D3(BJ) and def2-TZVP (def2-SVP on C and H past 12 atoms), with core potentials beyond Kr, and with diffuse s and p functions for an anion. Differences of its forces gave the harmonic vibrations. Hirshfeld's charges and spins rest on spherical, spin-restricted Hartree–Fock atoms in their ground configurations, with fractional fillings.", "search": "A neutral's shapes, conformers and spins were searched with the learned potential OrbMol-v2, and then with DFT. Each ion was relaxed in its likely spins, first in def2-SVP, from the neutral's structure, from forms that the potential proposed and, with up to 8 atoms, from stretched and bent ones. It's the lowest form that any start reached, even if its bonds changed. Other isomers weren't searched for, and may lie lower.", "energies": "Differences of single points on those structures, with all electrons and scalar relativity (X2C), in x2c-TZVPPall with diffuse s, p and d functions (on H, x2c-TZVPall with a diffuse s). Each electronic state is the lowest found in ωB97X-D3(BJ), and the other methods start from it. Open shells are unrestricted, and so is a singlet where that was found to lower it. The main method is ωB97M-V, whose VV10 term is added after convergence, and B2GP-PLYP is a double hybrid. Each species has the spin that is lowest in ωB97M-V, unless all three other functionals put another lower. PBE0, and r²SCAN more so, tend to spread a hole or an extra electron too widely, which makes such ions too stable. An anion counts only if it holds its electron, in ωB97M-V and at its own structure, since the energy of one that doesn't depends on the basis.", "shared_terms": "Every method's value includes the same spin–orbit shift, from two-component X2C with Boettger's screening, in a split-valence basis, with 30% exact and 70% non-collinear Slater exchange, whose spin part is scaled where a transition metal's spin would otherwise change. In tests that scaling itself lowered a state by up to 0.14 eV (2% of an ionisation energy), and which states had it isn't recorded. The shift can also miss much of a degenerate level's lowering, which matters most in small radicals of heavy metals. Adiabatic values and thresholds are for 0 K, with the same unscaled zero-point energies. Vertical ones have none. An affinity is positive where the anion lies below the neutral.", "neutrals_whose_search_was_refined_in_PBE0-D3(BJ)_in_dft": ["Nb(O)H(OiPr)2", "NbO(OiPr)2", "OiPr"]}, "checks_against_measurements": ["On 24 measured vertical ionisation energies of transition metals' compounds (d⁰ and d¹⁰ halides and oxides, metallocenes and two carbonyls), ωB97M-V is off by a mean of 0.22 eV (2.3%), which passes the limit of 5% that was set beforehand, as do its trends. It had no case like this one, so this counts as unchecked.", "On 23 measured adiabatic ionisation energies of transition metals' compounds (small oxides, carbonyls, Cp compounds and three monofluorides), ωB97M-V is off by a mean of 0.22 eV (2.9%), which passes the limit of 5% that was set beforehand, as do its trends. It had no case like this one, so this counts as unchecked.", "On 36 measured adiabatic electron affinities of transition metals' compounds (mostly oxides and carbonyls, with only two halides), ωB97M-V is off by a mean of 0.20 eV (9.8%), which passes the limit of 12% that was set beforehand, as do its trends. It had no case like this one, so this counts as unchecked.", "On 14 measured vertical detachment energies (two thirds of them of metal halides' closed-shell anions), ωB97M-V is off by a mean of 0.13 eV (2.7%), but that is too few to judge. It gave no value for 1 more. Its mean signed error is -2.0%, and its largest is 0.22 eV. Its differences between related molecules are 17% off, and 5 of the 5 that are clearly not zero have the right sign. The other methods' mean errors are PBE0-D3(BJ) 11.1% on 14, r²SCAN-D4 15.0% on 14, B2GP-PLYP-D3(BJ) 5.4% on 14, CCSD(T) 1.2% on 14.", "On 16 measured thresholds of dissociative ionisation (of halomethanes, three hydrides and three carbonyls), ωB97M-V is off by a mean of 0.25 eV (2.1%), which passes the limit of 3% that was set beforehand, as do its trends. It had no case like this one, so this counts as unchecked.", "Vertical affinities and the other thresholds have no check of their own."], "check_of_the_search": "120 of these molecules, of up to 25 atoms, were drawn at random and calculated again from other starts, with twice the search. Of 63 main-group ones, 59 kept their ionisation energies and adiabatic affinity within 0.05 eV (about 0.5% of an ionisation energy), and in 1 a value changed by over 0.2 eV or only one search found the ion. Of 57 with a transition metal, 54 kept their ionisation energies and adiabatic affinity within 0.05 eV (about 0.5% of an ionisation energy), and in none a value changed by over 0.2 eV or only one search found the ion.", "check_in_a_second_code": "Psi4 1.11 repeated ωB97M-V's single points for 56 small molecules drawn at random, from its own first guess and with no search for the electronic state. Of 99 adiabatic ionisation energies and affinities, 88 agree within 0.02 eV (about 0.2% of an ionisation energy, or 1% of an affinity), and 9 differ by over 0.1 eV. In 8 of those Psi4's total energies are the higher, as they would be if it stopped in a higher state. The median difference is 0.3 meV. ", "doubts": ["Some of these results are doubtful; see the notes after them."], "ionisation": {"vertical_ionisation_energy": {"eV": {"ωB97M-V": 10.35, "PBE0-D3(BJ)": 9.83, "r²SCAN-D4": 9.46, "B2GP-PLYP-D3(BJ)": 10.32}, "agreement": "They agree on its sign, and span 0.89 eV (9% of ωB97M-V's).", "of_which_eV": {"spin–orbit": 0.0}}, "adiabatic_ionisation_energy": {"the_ion_is": "rearranged", "eV": {"ωB97M-V": 7.01, "PBE0-D3(BJ)": 6.94, "r²SCAN-D4": 7.07, "B2GP-PLYP-D3(BJ)": 7.18}, "agreement": "They agree on its sign, and span 0.24 eV (3% of ωB97M-V's).", "of_which_eV": {"zero-point": 0.07, "spin–orbit": 0.0}}, "the_ion's_relaxation_from_the_neutral's_structure_in_ωB97M-V_eV": -3.41, "the_orbital_that_is_emptied_in_ωB97M-V": {"percent_on": {"O 2p": 69, "C 2p": 19, "H 1s": 8}, "rms_radius_Å": 2.3, "without_that_electron_it_is_a": "doublet"}, "notes": ["Nb(O)H(OiPr)2⁺ has 1 stretched or broken Nb–H bond (2.80 Å) and 1 new O–H contact at a bonding distance (0.96 Å).", "A spectrum is unlikely to show the adiabatic value, since that form is so unlike the neutral, and a barrier may lie between them.", "In the search's def2-SVP, the lowest form with the neutral's bonds is a doublet 2.7 eV higher, which may not be a minimum."]}, "attachment": {"adiabatic_electron_affinity": {"eV": {"ωB97M-V": 0.58, "PBE0-D3(BJ)": 0.49, "r²SCAN-D4": 0.43, "B2GP-PLYP-D3(BJ)": 0.33}, "agreement": "They agree on its sign, and span 0.25 eV (43% of ωB97M-V's).", "of_which_eV": {"zero-point": 0.11, "spin–orbit": 0.0}}, "anion's_vertical_detachment_energy": {"eV": {"ωB97M-V": 1.39, "PBE0-D3(BJ)": 1.3, "r²SCAN-D4": 1.17, "B2GP-PLYP-D3(BJ)": 1.1}, "agreement": "They agree on its sign, and span 0.29 eV (21% of ωB97M-V's).", "of_which_eV": {"spin–orbit": 0.0}}, "the_extra_electron's_orbital_in_the_relaxed_anion_in_ωB97M-V": {"percent_on": {"Nb 4d": 80, "O 2p": 10, "beyond the free atoms' filled and partly filled shells": 4}, "rms_radius_Å": 1.5, "without_that_electron_it_is_a": "singlet"}, "notes": ["At the neutral's structure, Nb(O)H(OiPr)2⁻ isn't bound in these calculations, so no vertical affinity is given.", "With its dipole of 2.7 D in ωB97M-V, the neutral may hold an electron very weakly at its own structure, farther out than these bases reach."]}, "breaking": {"a_threshold_is": "The least energy that an electron has to bring, for two parts at rest in their lowest forms. An ion can appear later than that, since no barrier or rate of breaking is calculated, and attachment happens only at the molecule's resonances, which aren't calculated either. A negative threshold means that the step gives out energy. To break a bond into neutrals or an ion pair, an electron usually has to excite the molecule first, which can take several eV more than the energy given. Only the breaks that are listed were calculated, and another, such as one within a ligand or the loss of H2 or HX, may need less.", "breaks": [{"parts": [{"species": "NbH(OiPr)2", "name": "hydridodiisopropoxoniobium", "spins": {"NbH(OiPr)2": "triplet", "NbH(OiPr)2⁺": "doublet", "NbH(OiPr)2⁻": "doublet"}, "in_ωB97M-V_eV": {"adiabatic ionisation energy": 6.36, "adiabatic electron affinity": 0.18}}, {"species": "O", "name": "oxygen atom", "spins": {"O": "triplet", "O⁺": "quartet", "O⁻": "doublet"}, "in_ωB97M-V_eV": {"adiabatic ionisation energy": 13.79, "adiabatic electron affinity": 1.47}}], "thresholds": [{"bond dissociation energy at 0 K": "Nb(O)H(OiPr)2 → NbH(OiPr)2 + O", "eV": {"ωB97M-V": 7.51, "PBE0-D3(BJ)": 7.43, "r²SCAN-D4": 7.77, "B2GP-PLYP-D3(BJ)": 7.84}, "agreement": "They agree on its sign, and span 0.41 eV (5% of ωB97M-V's).", "of_which_eV": {"zero-point": -0.14, "spin–orbit": 0.0}}, {"dissociative ionisation": "e⁻ + Nb(O)H(OiPr)2 → NbH(OiPr)2⁺ + O + 2 e⁻", "eV": {"ωB97M-V": 13.87, "PBE0-D3(BJ)": 13.74, "r²SCAN-D4": 13.99, "B2GP-PLYP-D3(BJ)": 14.05}, "agreement": "They agree on its sign, and span 0.31 eV (2% of ωB97M-V's).", "of_which_eV": {"zero-point": -0.1, "spin–orbit": 0.0}, "dissociation_energy_of_Nb(O)H(OiPr)2⁺_into_these_in_ωB97M-V_eV": 6.86}, {"dissociative ionisation": "e⁻ + Nb(O)H(OiPr)2 → NbH(OiPr)2 + O⁺ + 2 e⁻", "eV": {"ωB97M-V": 21.3, "PBE0-D3(BJ)": 21.25, "r²SCAN-D4": 21.45, "B2GP-PLYP-D3(BJ)": 21.49}, "agreement": "They agree on its sign, and span 0.24 eV (1% of ωB97M-V's).", "of_which_eV": {"zero-point": -0.14, "spin–orbit": 0.0}, "dissociation_energy_of_Nb(O)H(OiPr)2⁺_into_these_in_ωB97M-V_eV": 14.29}, {"dissociative attachment": "e⁻ + Nb(O)H(OiPr)2 → NbH(OiPr)2⁻ + O", "eV": {"ωB97M-V": 7.33, "PBE0-D3(BJ)": 7.31, "r²SCAN-D4": 7.6, "B2GP-PLYP-D3(BJ)": 7.88}, "agreement": "They agree on its sign, and span 0.57 eV (8% of ωB97M-V's).", "of_which_eV": {"zero-point": -0.2, "spin–orbit": 0.0}, "dissociation_energy_of_Nb(O)H(OiPr)2⁻_into_these_in_ωB97M-V_eV": 7.9}, {"dissociative attachment": "e⁻ + Nb(O)H(OiPr)2 → NbH(OiPr)2 + O⁻", "eV": {"ωB97M-V": 6.04, "PBE0-D3(BJ)": 6.06, "r²SCAN-D4": 6.28, "B2GP-PLYP-D3(BJ)": 6.47}, "agreement": "They agree on its sign, and span 0.43 eV (7% of ωB97M-V's).", "of_which_eV": {"zero-point": -0.14, "spin–orbit": 0.0}, "dissociation_energy_of_Nb(O)H(OiPr)2⁻_into_these_in_ωB97M-V_eV": 6.62}, {"ion pair": "e⁻ + Nb(O)H(OiPr)2 → NbH(OiPr)2⁺ + O⁻ + e⁻", "eV": {"ωB97M-V": 12.4, "PBE0-D3(BJ)": 12.38, "r²SCAN-D4": 12.5, "B2GP-PLYP-D3(BJ)": 12.68}, "agreement": "They agree on its sign, and span 0.30 eV (2% of ωB97M-V's).", "of_which_eV": {"zero-point": -0.1, "spin–orbit": 0.0}}]}, {"parts": [{"species": "NbO(OiPr)2", "name": "diisopropoxooxoniobium", "spins": {"NbO(OiPr)2": "doublet", "NbO(OiPr)2⁺": "singlet", "NbO(OiPr)2⁻": "singlet"}, "in_ωB97M-V_eV": {"adiabatic ionisation energy": 6.91, "adiabatic electron affinity": 0.92}}, {"species": "H", "name": "hydrogen atom", "spins": {"H": "doublet", "H⁺": "singlet", "H⁻": "singlet"}, "in_ωB97M-V_eV": {"adiabatic ionisation energy": 13.45, "adiabatic electron affinity": 0.76}}], "thresholds": [{"bond dissociation energy at 0 K": "Nb(O)H(OiPr)2 → NbO(OiPr)2 + H", "eV": {"ωB97M-V": 3.16, "PBE0-D3(BJ)": 3.05, "r²SCAN-D4": 3.11, "B2GP-PLYP-D3(BJ)": 3.14}, "agreement": "They agree on its sign, and span 0.11 eV (3% of ωB97M-V's).", "of_which_eV": {"zero-point": -0.21, "spin–orbit": 0.0}}, {"dissociative ionisation": "e⁻ + Nb(O)H(OiPr)2 → NbO(OiPr)2⁺ + H + 2 e⁻", "eV": {"ωB97M-V": 10.06, "PBE0-D3(BJ)": 9.87, "r²SCAN-D4": 9.85, "B2GP-PLYP-D3(BJ)": 9.83}, "agreement": "They agree on its sign, and span 0.23 eV (2% of ωB97M-V's).", "of_which_eV": {"zero-point": -0.18, "spin–orbit": 0.0}, "dissociation_energy_of_Nb(O)H(OiPr)2⁺_into_these_in_ωB97M-V_eV": 3.05}, {"dissociative ionisation": "e⁻ + Nb(O)H(OiPr)2 → NbO(OiPr)2 + H⁺ + 2 e⁻", "eV": {"ωB97M-V": 16.61, "PBE0-D3(BJ)": 16.68, "r²SCAN-D4": 16.72, "B2GP-PLYP-D3(BJ)": 16.71}, "agreement": "They agree on its sign, and span 0.11 eV (1% of ωB97M-V's).", "of_which_eV": {"zero-point": -0.21, "spin–orbit": 0.0}, "dissociation_energy_of_Nb(O)H(OiPr)2⁺_into_these_in_ωB97M-V_eV": 9.6}, {"dissociative attachment": "e⁻ + Nb(O)H(OiPr)2 → NbO(OiPr)2⁻ + H", "eV": {"ωB97M-V": 2.24, "PBE0-D3(BJ)": 2.31, "r²SCAN-D4": 2.4, "B2GP-PLYP-D3(BJ)": 2.3}, "agreement": "They agree on its sign, and span 0.16 eV (7% of ωB97M-V's).", "of_which_eV": {"zero-point": -0.27, "spin–orbit": 0.0}, "dissociation_energy_of_Nb(O)H(OiPr)2⁻_into_these_in_ωB97M-V_eV": 2.82}, {"dissociative attachment": "e⁻ + Nb(O)H(OiPr)2 → NbO(OiPr)2 + H⁻", "eV": {"ωB97M-V": 2.4, "PBE0-D3(BJ)": 2.46, "r²SCAN-D4": 2.43, "B2GP-PLYP-D3(BJ)": 2.63}, "agreement": "They agree on its sign, and span 0.23 eV (10% of ωB97M-V's).", "of_which_eV": {"zero-point": -0.21, "spin–orbit": 0.0}, "dissociation_energy_of_Nb(O)H(OiPr)2⁻_into_these_in_ωB97M-V_eV": 2.97}, {"ion pair": "e⁻ + Nb(O)H(OiPr)2 → NbO(OiPr)2⁺ + H⁻ + e⁻", "eV": {"ωB97M-V": 9.3, "PBE0-D3(BJ)": 9.28, "r²SCAN-D4": 9.17, "B2GP-PLYP-D3(BJ)": 9.32}, "agreement": "They agree on its sign, and span 0.15 eV (2% of ωB97M-V's).", "of_which_eV": {"zero-point": -0.18, "spin–orbit": 0.0}}]}, {"parts": [{"species": "Nb(O)H(OiPr)", "name": "hydrido(isopropoxo)oxoniobium", "spins": {"Nb(O)H(OiPr)": "doublet", "Nb(O)H(OiPr)⁺": "triplet", "Nb(O)H(OiPr)⁻": "triplet"}, "in_ωB97M-V_eV": {"adiabatic ionisation energy, to Nb(O)H(OiPr)⁺ (rearranged)": 7.27, "adiabatic electron affinity": 1.17}, "notes": ["Nb(O)H(OiPr)⁺ has 1 stretched or broken Nb–H bond (2.78 Å) and 1 new O–H contact at a bonding distance (0.96 Å).", "In the search's def2-SVP, the lowest form with the neutral's bonds is a singlet 0.1 eV higher, which may not be a minimum."]}, {"species": "OiPr", "name": "isopropoxyl radical", "spins": {"OiPr": "doublet", "OiPr⁺": "singlet", "OiPr⁻": "singlet"}, "in_ωB97M-V_eV": {"adiabatic ionisation energy, to OiPr⁺ (rearranged)": 5.56, "adiabatic electron affinity": 1.72}, "notes": ["OiPr⁺ has 1 stretched or broken C–H bond (1.89 Å) and 1 new O–H contact at a bonding distance (0.98 Å).", "In the search's def2-SVP, the lowest form with the neutral's bonds is a triplet 4.2 eV higher, which may not be a minimum."]}], "thresholds": [{"bond dissociation energy at 0 K": "Nb(O)H(OiPr)2 → Nb(O)H(OiPr) + OiPr", "eV": {"ωB97M-V": 4.92, "PBE0-D3(BJ)": 4.82, "r²SCAN-D4": 4.85, "B2GP-PLYP-D3(BJ)": 5.13}, "agreement": "They agree on its sign, and span 0.31 eV (6% of ωB97M-V's).", "of_which_eV": {"zero-point": -0.14, "spin–orbit": 0.0}}, {"dissociative ionisation": "e⁻ + Nb(O)H(OiPr)2 → Nb(O)H(OiPr)⁺ (rearranged) + OiPr + 2 e⁻", "eV": {"ωB97M-V": 12.19, "PBE0-D3(BJ)": 12.08, "r²SCAN-D4": 12.29, "B2GP-PLYP-D3(BJ)": 12.65}, "agreement": "They agree on its sign, and span 0.57 eV (5% of ωB97M-V's).", "of_which_eV": {"zero-point": -0.04, "spin–orbit": 0.0}, "dissociation_energy_of_Nb(O)H(OiPr)2⁺_into_these_in_ωB97M-V_eV": 5.19}, {"dissociative ionisation": "e⁻ + Nb(O)H(OiPr)2 → Nb(O)H(OiPr) + OiPr⁺ (rearranged) + 2 e⁻", "eV": {"ωB97M-V": 10.48, "PBE0-D3(BJ)": 10.47, "r²SCAN-D4": 10.53, "B2GP-PLYP-D3(BJ)": 10.72}, "agreement": "They agree on its sign, and span 0.25 eV (2% of ωB97M-V's).", "of_which_eV": {"zero-point": -0.09, "spin–orbit": 0.0}, "dissociation_energy_of_Nb(O)H(OiPr)2⁺_into_these_in_ωB97M-V_eV": 3.48}, {"dissociative attachment": "e⁻ + Nb(O)H(OiPr)2 → Nb(O)H(OiPr)⁻ + OiPr", "eV": {"ωB97M-V": 3.76, "PBE0-D3(BJ)": 3.67, "r²SCAN-D4": 3.74, "B2GP-PLYP-D3(BJ)": 4.11}, "agreement": "They agree on its sign, and span 0.44 eV (12% of ωB97M-V's).", "of_which_eV": {"zero-point": -0.21, "spin–orbit": 0.0}, "dissociation_energy_of_Nb(O)H(OiPr)2⁻_into_these_in_ωB97M-V_eV": 4.33}, {"dissociative attachment": "e⁻ + Nb(O)H(OiPr)2 → Nb(O)H(OiPr) + OiPr⁻", "eV": {"ωB97M-V": 3.2, "PBE0-D3(BJ)": 3.2, "r²SCAN-D4": 3.18, "B2GP-PLYP-D3(BJ)": 3.35}, "agreement": "They agree on its sign, and span 0.17 eV (5% of ωB97M-V's).", "of_which_eV": {"zero-point": -0.19, "spin–orbit": 0.0}, "dissociation_energy_of_Nb(O)H(OiPr)2⁻_into_these_in_ωB97M-V_eV": 3.77}, {"ion pair": "e⁻ + Nb(O)H(OiPr)2 → Nb(O)H(OiPr)⁻ + OiPr⁺ (rearranged) + e⁻", "eV": {"ωB97M-V": 9.32, "PBE0-D3(BJ)": 9.32, "r²SCAN-D4": 9.42, "B2GP-PLYP-D3(BJ)": 9.71}, "agreement": "They agree on its sign, and span 0.39 eV (4% of ωB97M-V's).", "of_which_eV": {"zero-point": -0.16, "spin–orbit": 0.0}}]}], "notes": ["In ωB97M-V the lowest dissociative ionisation here is e⁻ + Nb(O)H(OiPr)2 → NbO(OiPr)2⁺ + H + 2 e⁻, at 10.06 eV. It's the lowest in the other methods too.", "In ωB97M-V the lowest dissociative attachment here is e⁻ + Nb(O)H(OiPr)2 → NbO(OiPr)2⁻ + H, at 2.24 eV. It's the lowest in the other methods too."]}, "structures": [{"species": "Nb(O)H(OiPr)2", "spin": "singlet", "in_ωB97X-D3(BJ)": {"parts": [{"part": "Nb", "count": 1, "Hirshfeld_charge_e": 0.85}, {"part": "O", "count": 1, "distances_Å": {"Nb–O": 1.698}, "Hirshfeld_charge_e": -0.42}, {"part": "H", "count": 1, "distances_Å": {"Nb–H": 1.788}, "Hirshfeld_charge_e": -0.17}, {"part": "OiPr", "count": 2, "distances_Å": {"Nb–O": 1.876}, "Hirshfeld_charge_e": -0.13}], "angles_degrees": {"H–Nb–O": [106, 109], "O–Nb–O": [110, 113]}, "zero_point_energy_eV": 5.663, "atoms_Å": "Nb 0.000 0.000 0.000; O 0.731 -1.112 -1.054; H -1.163 -0.947 0.973; C 3.349 1.356 0.071; C 2.705 0.741 1.308; C 3.189 -0.676 1.584; O 1.284 0.745 1.146; H 4.441 1.431 0.198; H 2.950 2.365 -0.112; H 3.148 0.728 -0.813; H 2.912 1.379 2.184; H 2.687 -1.090 2.472; H 2.974 -1.327 0.721; H 4.276 -0.686 1.763; C -1.795 0.491 -3.099; C -1.135 1.645 -2.356; C 0.204 2.048 -2.961; O -0.942 1.290 -0.984; H -1.133 -0.390 -3.100; H -2.747 0.217 -2.619; H -2.001 0.771 -4.144; H -1.813 2.517 -2.350; H 0.663 2.861 -2.377; H 0.074 2.395 -3.997; H 0.891 1.185 -2.969"}}, {"species": "Nb(O)H(OiPr)2⁺", "spin": "doublet", "⟨S²⟩_in_ωB97M-V": 0.75, "starts_relaxed": {"by the learned potential": 38, "by DFT": 4}, "in_ωB97X-D3(BJ)": {"parts": [{"part": "Nb", "count": 1, "Hirshfeld_charge_e": 1.03, "Hirshfeld_spin": 0.97}, {"part": "O", "count": 1, "distances_Å": {"Nb–O": 1.841}, "Hirshfeld_charge_e": -0.34, "Hirshfeld_spin": 0.01}, {"part": "H", "count": 1, "distances_Å": {"Nb–H": 2.8}, "Hirshfeld_charge_e": 0.23, "Hirshfeld_spin": 0.0}, {"part": "OiPr", "count": 2, "distances_Å": {"Nb–O": 1.805}, "Hirshfeld_charge_e": 0.03, "Hirshfeld_spin": 0.01}], "angles_degrees": {"H–Nb–O": [2, 120, 121], "O–Nb–O": [117, 121]}, "zero_point_energy_eV": 5.732, "atoms_Å": "Nb 0.000 0.000 0.000; O -0.802 -1.541 0.608; H -1.174 -2.397 0.847; C 3.385 1.720 -0.918; C 3.218 0.415 -0.162; C 3.786 -0.800 -0.873; O 1.794 0.189 0.052; H 4.455 1.941 -1.044; H 2.928 2.558 -0.369; H 2.929 1.651 -1.919; H 3.637 0.497 0.853; H 3.606 -1.718 -0.294; H 3.341 -0.909 -1.875; H 4.873 -0.679 -0.992; C -2.435 1.221 -2.895; C -1.512 2.050 -2.023; C -0.396 2.751 -2.775; O -0.909 1.171 -1.030; H -1.864 0.469 -3.463; H -3.201 0.713 -2.291; H -2.947 1.876 -3.615; H -2.091 2.774 -1.428; H 0.261 3.305 -2.087; H -0.826 3.471 -3.488; H 0.206 2.024 -3.344"}}, {"species": "Nb(O)H(OiPr)2⁻", "spin": "doublet", "⟨S²⟩_in_ωB97M-V": 0.75, "starts_relaxed": {"by the learned potential": 38, "by DFT": 3}, "in_ωB97X-D3(BJ)": {"parts": [{"part": "Nb", "count": 1, "Hirshfeld_charge_e": 0.59, "Hirshfeld_spin": 0.85}, {"part": "O", "count": 1, "distances_Å": {"Nb–O": 1.734}, "Hirshfeld_charge_e": -0.54, "Hirshfeld_spin": -0.01}, {"part": "H", "count": 1, "distances_Å": {"Nb–H": 1.826}, "Hirshfeld_charge_e": -0.23, "Hirshfeld_spin": 0.03}, {"part": "OiPr", "count": 1, "distances_Å": {"Nb–O": 2.01}, "Hirshfeld_charge_e": -0.44, "Hirshfeld_spin": 0.07}, {"part": "OiPr", "count": 1, "distances_Å": {"Nb–O": 1.996}, "Hirshfeld_charge_e": -0.38, "Hirshfeld_spin": 0.05}], "angles_degrees": {"H–Nb–O": [94, 105, 112], "O–Nb–O": [109, 115, 119]}, "zero_point_energy_eV": 5.552, "atoms_Å": "Nb 0.000 0.000 0.000; O -0.109 -1.729 -0.079; H -1.194 0.498 1.288; C 2.959 2.177 2.309; C 1.665 1.359 2.253; C 1.593 0.343 3.395; O 1.582 0.710 1.016; H 3.052 2.729 3.261; H 2.984 2.900 1.478; H 3.829 1.507 2.203; H 0.812 2.061 2.377; H 0.649 -0.219 3.324; H 2.428 -0.374 3.310; H 1.643 0.833 4.384; C -1.939 0.099 -3.056; C -0.524 0.679 -2.981; C 0.512 -0.319 -3.510; O -0.219 1.068 -1.672; H -1.999 -0.814 -2.439; H -2.665 0.826 -2.660; H -2.219 -0.156 -4.094; H -0.488 1.584 -3.628; H 1.522 0.117 -3.447; H 0.311 -0.595 -4.560; H 0.493 -1.235 -2.894"}}], "notes_on_the_results": {"doubts": ["The quartet of NbH(OiPr)2⁻ lies too close to its doublet to be sure of its spin.", "In the reference determinant of B2GP-PLYP-D3(BJ), NbH(OiPr)2⁻ is a mixture of spins (⟨S²⟩ is 1.55, against 0.75 for a pure doublet), which makes B2GP-PLYP-D3(BJ) less sure.", "In B2GP-PLYP-D3(BJ), NbH(OiPr)2⁻ slid away from the electronic state that it started in.", "The methods disagree on the spin of Nb(O)H(OiPr)⁺: the singlet is lower in r²SCAN-D4 and B2GP-PLYP-D3(BJ), by up to 0.38 eV. The relaxed Nb(O)H(OiPr)⁺ is taken as the triplet in every method.", "The singlet of Nb(O)H(OiPr)⁻ lies too close to its triplet to be sure of its spin."]}, "run_times": ["ωB97X-D3(BJ) relaxations of a neutral species, with its vibrations, and its single points in four functionals and with spin–orbit coupling, and its ions at that structure, its Hartree–Fock orbitals and its dipole in small fields, in PySCF, 3 runs (24 to 25 atoms): 1,468 to 2,032 s each on 16 vCPUs (AMD EPYC).", "search over the ions' shapes, conformers and spins, with the learned potential OrbMol-v2, 5 runs (11 to 25 atoms): 86 to 182 s each on 4 vCPUs (AMD EPYC).", "ωB97X-D3(BJ) relaxations of a cation, with its vibrations, and its single points in four functionals and with spin–orbit coupling, in PySCF, 3 runs (24 to 25 atoms): 1,313 to 1,976 s each on 16 vCPUs (AMD EPYC).", "ωB97X-D3(BJ) relaxations of an anion, with its vibrations, and its single points in four functionals and with spin–orbit coupling, in PySCF, 3 runs (24 to 25 atoms): 1,885 to 2,344 s each on 16 vCPUs (AMD EPYC).", "search over shapes, conformers and spins, with the learned potential OrbMol-v2, 2 runs (14 to 24 atoms): 41 to 111 s each on 4 vCPUs (AMD EPYC).", "ωB97X-D3(BJ) relaxations of a neutral species, with its vibrations, and its single points in four functionals and with spin–orbit coupling, and its ions at that structure, its Hartree–Fock orbitals and its dipole in small fields, in PySCF, 3 runs (1 to 11 atoms): 6 to 657 s each on 4 vCPUs (AMD EPYC).", "ωB97X-D3(BJ) relaxations of a cation, with its vibrations, and its single points in four functionals and with spin–orbit coupling, in PySCF, 3 runs (1 to 11 atoms): 4 to 291 s each on 4 vCPUs (AMD EPYC).", "ωB97X-D3(BJ) relaxations of an anion, with its vibrations, and its single points in four functionals and with spin–orbit coupling, in PySCF, 3 runs (1 to 11 atoms): 4 to 451 s each on 4 vCPUs (AMD EPYC).", "ωB97X-D3(BJ) relaxations of a neutral species, with its vibrations, and its single points in four functionals and with spin–orbit coupling, and its ions at that structure, its Hartree–Fock orbitals and its dipole in small fields, in PySCF (14 atoms): 1,051 s on 8 vCPUs (AMD EPYC).", "ωB97X-D3(BJ) relaxations of a cation, with its vibrations, and its single points in four functionals and with spin–orbit coupling, in PySCF (14 atoms): 920 s on 8 vCPUs (Intel Xeon).", "ωB97X-D3(BJ) relaxations of an anion, with its vibrations, and its single points in four functionals and with spin–orbit coupling, in PySCF (14 atoms): 1,063 s on 8 vCPUs (Intel Xeon)."]}